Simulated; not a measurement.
{"formula": "YZrP2", "space_group": "R-3m", "property": "plasma frequency and Fermi velocity", "method": {"name": "r²SCAN", "program": "The DFT code and BoltzTraP2 26.3.1", "known_error": "In our tests on 28 metals, its plasma frequencies missed the measured ones by 13% in the median and were mostly too high, most of all in the magnets Fe and FeSn, at 1.7 and 2.6 times the measured."}, "notes": ["BoltzTraP2 interpolated the bands from 290 irreducible k-points. The sums over the Fermi surface are at 300 K, without spin–orbit coupling. The plasma frequency is Drude's, unscreened. All electrons are taken to have one mean free path λ, which isn't calculated. Correlations that make electrons heavier are left out."], "values": {"plasma_frequency_eV": 4.97, "rms_fermi_velocity_1e5_m_per_s": 7.03, "resistivity_times_mean_free_path_1e-16_ohm_m2": 14.7, "lowest_plasma_frequency_eV": 4.85, "highest_plasma_frequency_eV": 5.03, "resistivity_times_mean_free_path_along_best_axis_1e-16_ohm_m2": 14.5, "resistivity_times_mean_free_path_along_worst_axis_1e-16_ohm_m2": 15.2}, "structure": {"cell": {"a": 3.851, "c": 19.088}, "sites": [["Y", "3a", 0, 0, 0], ["Zr", "3b", 0, 0, 0.5], ["P", "6c", 0, 0, 0.2449]], "relaxed_in": "r²SCAN", "starting_structure": "a calculated one from the Alexandria database"}, "ground_state": {"method": "r²SCAN", "program": "dft", "energy_above_hull_meV_per_atom": 17, "magnetic_order": "none"}, "notes_on_the_results": {"notes": ["The plasma frequency is 5.03 eV in the ab plane and 4.85 along c, with a root mean square of 4.97. On their own k-mesh, these sums have 0.39 states per eV and atom at the Fermi level.", "The resistivity times λ is 14.5 × 10⁻¹⁶ Ω m² in the ab plane and 15.2 along c, with a harmonic mean of 14.7."]}, "run_times": {"this_property": ["r²SCAN single point with band energies, 3 runs (4 atoms, 500 k-points): from 10 s (bands at 98 k-points) to 11 s (bands at 320 k-points) on 4 vCPUs (AMD EPYC), summing to 31 s.", "BoltzTraP2, band interpolation and Boltzmann transport, 2 runs (4 atoms, 3 bands): 8 s (98 irreducible k-points) and 8 s (290 irreducible k-points) on 4 vCPUs (AMD EPYC).", "Together these used 3.1 vCPU-minutes."]}}